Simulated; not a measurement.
{"formula": "La3In4Ge", "space_group": "I4/mcm", "property": "phonon-limited electrical resistivity", "method": {"name": "Harmonic phonons and their coupling to the electrons by linear response in r²SCAN, without spin–orbit coupling, and then the Boltzmann equation, whose result our own script scales to the converged plasma energy", "program": "dft", "known_error": "In our tests it gave 0.35 to 1.6 times the measured resistivities of 37 compounds, and typically 0.85 times."}, "notes": ["The mesh of phonons stands for a supercell 12 Å wide. The electrons' smearing of 0.4 eV, with which the phonons were calculated, can hide a weak charge-density wave. For the sums over the Fermi surface, the phonons and their coupling were interpolated onto a much denser mesh.", "The resistivity that is given without an axis is the inverse of the conductivity's mean over directions, the mean free path is a mean too, and the plasma energy a root mean square.", "In our tests on 20 superconductors, λ in r²SCAN was typically 1.5 times the value inferred from experiment."], "caution": "Some of these results are doubtful; see the notes after them.", "values": {"resistivity_300K_microohm_cm": 160, "resistivity_by_axis_300K_microohm_cm": {"a": 160, "c": 160}, "resistivity_rise_300K_percent_per_K": 0.34, "resistivity_77K_microohm_cm": 34, "resistivity_of_8nm_wire_along_best_of_three_axes_300K_microohm_cm": 200, "current_weighted_mean_free_path_300K_nm": 2.3, "drude_lifetime_300K_fs": 6.2, "electronic_thermal_conductivity_by_wiedemann_franz_300K_W_per_m_K": 4.5, "plasma_energy_eV": 2.2, "plasma_energy_by_axis_eV": {"a": 2.2, "c": 2.2}, "root_mean_square_fermi_speed_1e6_m_per_s": 0.27, "states_of_both_spins_at_fermi_level_per_eV_per_atom": 0.73, "electron_phonon_coupling_lambda": 0.72, "transport_electron_phonon_coupling": 0.67, "phonon_energy_below_which_half_of_the_transport_coupling_lies_meV": 9.2, "phonon_energy_below_which_half_of_the_resistivity_at_77K_lies_meV": 8.5}, "structure": {"cell": {"a": 8.683, "c": 12.168}, "sites": [["La", "4a", 0, 0, 0.25], ["La", "8h", 0.166, 0.666, 0], ["In", "16l", 0.1423, 0.6423, 0.3149], ["Ge", "4c", 0, 0, 0]], "relaxed_in": "r²SCAN", "starting_structure": "a calculated one from the Materials Project"}, "ground_state": {"method": "r²SCAN", "program": "dft", "energy_above_hull_meV_per_atom": 10, "magnetic_order": "none"}, "notes_on_the_results": {"notes": ["In μΩ cm, the resistivity is 1207 times the transport coupling, λ_tr, over the square of the plasma energy in eV, times 0.99 for how fully 300 K excites the phonons, and times 0.99 for the rest: the current favours the states that scatter least, and the bands change within kT of the Fermi level. The rise with temperature and the value at 77 K are by Ziman's formula, which at 77 K lay 10 to 80% above the full Boltzmann equation in our tests.", "The mean free path is so short that a real crystal's resistivity would begin to saturate, below the value given. The wire is a square one along a, the best of three directions at right angles, whose walls scatter every electron diffusely. Wires in other directions may differ: in our two tests on cubic metals, they gave up to 7% more in NiAl, and about twice as much in ReO₃.", "The mean free path isn't scaled to the converged plasma energy, and its convergence with the mesh for the Fermi surface wasn't checked. With an eighth of the points on the mesh for the Fermi surface, the resistivity comes out within 1%, and the wire's differs by under 1%. The density of states on the mesh for the Fermi surface is 5% below the converged one, so λ is probably about as much too low. The figure that is given for the states at the Fermi level is the converged one, and not the mesh's. The phonons' own mesh wasn't refined. At q = (0.5, 0, 0.5) in the reciprocal axes of the cell that is given, where a distortion would double the primitive cell, the phonons are merely interpolated, so an instability there could be missed."]}, "run_times": {"this_property": ["r²SCAN single point, 2 runs (16 atoms): 13 s (3×3×3 k-mesh) and 28 s (192 k-points) on 4 vCPUs (AMD EPYC).", "r²SCAN relaxation (16 atoms, 5×5×5 k-mesh, 2 steps): 10 s on 16 vCPUs (AMD EPYC).", "r²SCAN DFPT electron–phonon coupling with its ground state, Boltzmann resistivity and Eliashberg equations (16 atoms, 108 k-points, 4-point q-mesh, 2,048-point fine k- and q-mesh): 2.0 h on 60 vCPUs (Intel Xeon).", "Together these used 123 vCPU-hours."]}}